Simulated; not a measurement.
{"formula": "CoRu3", "space_group": "P-6m2", "property": "dilute substitutional solute", "of": {"solute": "Ge"}, "method": {"name": "r²SCAN supercell, relaxed in a fixed cell and corrected for its strain", "program": "our DFT code", "known_error": "In pure non-magnetic metals, plain r²SCAN missed 22 measured heats of solution by 0.13 eV on average and up to 0.5, 32 changes of volume by 0.6 Å³ and up to 3.8, with transition metals' the worst, and 18 bindings with a vacancy by 0.07 eV and up to 0.2, and all three heats at saturation were 0.3 to 0.7 eV too high; no compound was checked; no magnet was checked in this functional."}, "notes": ["One atom of Ge took the place of one of Co or Ru in a ferromagnetic supercell of 48 atoms that repeats every 9.3 Å, and the atoms were relaxed in the fixed cell. Each of three unlike sites was calculated.", "No site between the atoms was calculated. Each relaxation kept its starting symmetry, so a lower form with less would have been missed. Zero-point motion and the entropy of vibrations are left out.", "An element's sites are numbered in the order in which the structure lists them.", "The remaining notes are on the crystal's structure and ground state.", "r²SCAN puts the magnetic metals Cr, Fe and Co too low in energy beside many of their compounds, so one that has been made can seem unstable, most of all where that element is among its competing phases.", "r²SCAN can give a metal moments that are too large, or that the real one lacks, and can choose the wrong order."], "structure": {"cell": {"a": 2.677, "c": 8.337}, "sites": [["Co", "1a", 0, 0, 0], ["Ru", "1b", 0, 0, 0.5], ["Ru", "2h", "1/3", "2/3", 0.2462]], "relaxed_in": "r²SCAN", "starting_structure": "an ordered model of a disordered alloy, made by putting other elements into a structure from the Materials Project or the Crystallography Open Database and relaxing it with the learned potential PET-OMat"}, "values": {"replaces": "Co", "heat_of_solution_from_its_element_eV": -0.54, "chemical_potential_of_the_replaced_atom_for_that_heat_from_its_element_eV": 0.0, "heat_of_solution_at_saturation_eV": 0.01, "change_of_volume_Å3_per_solute_atom": 3.8}, "ground_state": {"method": "r²SCAN", "program": "our DFT code", "energy_above_hull_meV_per_atom": 108, "magnetic_order": "ferromagnetic"}, "repeats": [{"of": "a solute", "report": ["Ge as a solute, by VASP in r²SCAN, with the atoms where our DFT code left them, and our DFT code's values in brackets: its heat of solution is −0.56 eV (−0.54), its heat at saturation is −0.02 eV (0.01) and it changes the volume by 2.9 Å³ (3.8).", "Only the sites that gave those values were repeated. The repeat keeps the first calculation's atoms and supercell, so it doesn't show whether a lower form was missed, or test the supercell's size. It takes the first calculation's corrections for finer k-points and for the cell's swelling, its bulk modulus, and its chemical potentials as counted from the elements."], "run_times": {"this_calculation": ["Our DFT code, r²SCAN single point (4 atoms, 324 k-points, spin-polarised): 11 s on 4 vCPUs (AMD EPYC)."]}}], "notes_on_the_results": {"notes": ["Its heat of solution on Co is −0.54 eV, counted from Ge (space group Fd-3m), so dissolving it gives off heat. That is for the growth of the host that favours the solute most, with a chemical potential, counted from the element at 0 K, of 0.00 eV for Co, in equilibrium with elemental Ru. It would be −0.07 eV on Ru2 and 0.32 eV on Ru1, in the growth that favours each. At saturation the heat on Co is 0.01 eV, with chemical potentials, counted from the elements at 0 K, of −0.54 eV for Ge and 0.00 eV for Co, in equilibrium with elemental Ru and solid Ru₂Ge₃ from the Materials Project. With little or no cost even then, it may dissolve far beyond the dilute limit, or form a compound that isn't listed. The host lies 108 meV per atom above its competing phases, which set the chemical potentials. Its own atoms' are on average that much higher, and one element's may be several times that, which would shift the heats.", "Relaxing moves the nearest atoms: 6 Ru by under 0.01 Å on average; 6 Co by 0.11 Å outwards on average. By the cell's stress and the host's bulk modulus, each atom of Ge would swell the crystal by 3.8 Å³, or 29% of a mean atom's volume. For the fixed cell's strain, 0.01 eV has been taken off its energy there. The Ge has next to no moment. It changes the crystal's net moment by −1.15 μB."]}, "run_times": {"this_property": ["Our DFT code, r²SCAN single point, 6 runs (spin-polarised): from 51 s (4 atoms, 2,940 k-points) to 5.4 min (48 atoms, 245 k-points) on 16 vCPUs (AMD EPYC), summing to 16 min.", "Our DFT code, r²SCAN relaxation in a fixed cell, 6 runs (48 atoms, 3×3×3 k-mesh, spin-polarised): from 78 s (5 steps) to 3.0 min (4 steps) on 16 vCPUs (AMD EPYC), summing to 10 min.", "Its runs, timed or not, include those on the perfect crystal, but not any shared ones behind its elements' energies and its competing phases."]}}